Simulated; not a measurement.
{"formula": "Cu2AuSnSe4", "space_group": "I-42m", "property": "plasma frequency and Fermi velocity", "method": {"name": "r²SCAN", "program": "The DFT code and BoltzTraP2 26.3.1", "known_error": "In our tests on 28 metals, its plasma frequencies missed the measured ones by 13% in the median and were mostly too high, most of all in the magnets Fe and FeSn, at 1.7 and 2.6 times the measured."}, "notes": ["BoltzTraP2 interpolated the bands from 278 irreducible k-points. The sums over the Fermi surface are at 300 K, without spin–orbit coupling. The plasma frequency is Drude's, unscreened. All electrons are taken to have one mean free path λ, which isn't calculated. Correlations that make electrons heavier are left out."], "structure": {"cell": {"a": 5.764, "c": 11.415}, "sites": [["Cu", "4d", 0, 0.5, 0.25], ["Au", "2a", 0, 0, 0], ["Sn", "2b", 0, 0, 0.5], ["Se", "8i", 0.2489, 0.2489, 0.1388]], "relaxed_in": "r²SCAN", "starting_structure": "a calculated one from the Alexandria database"}, "values": {"plasma_frequency_eV": 2.78, "rms_fermi_velocity_1e5_m_per_s": 3.72, "resistivity_times_mean_free_path_1e-16_ohm_m2": 24.7, "lowest_plasma_frequency_eV": 2.76, "highest_plasma_frequency_eV": 2.82, "resistivity_times_mean_free_path_along_best_axis_1e-16_ohm_m2": 24.1, "resistivity_times_mean_free_path_along_worst_axis_1e-16_ohm_m2": 25.0}, "ground_state": {"method": "r²SCAN", "program": "dft", "energy_above_hull_meV_per_atom": 55, "magnetic_order": "none"}, "notes_on_the_results": {"notes": ["The plasma frequency is 2.76 eV in the ab plane and 2.82 along c, with a root mean square of 2.78. On their own k-mesh, these sums have 0.51 states per eV and atom at the Fermi level.", "The resistivity times λ is 25.0 × 10⁻¹⁶ Ω m² in the ab plane and 24.1 along c, with a harmonic mean of 24.7."]}, "run_times": {"this_property": ["r²SCAN single point with band energies, 2 runs (8 atoms, 245 k-points): 20 s (bands at 46 k-points) and 33 s (bands at 105 k-points) on 4 vCPUs.", "r²SCAN single point with band energies, 3 runs (8 atoms, 245 k-points): from 18 s (bands at 278 k-points) to 23 s (bands at 320 k-points) on 16 vCPUs (AMD EPYC), summing to 60 s.", "BoltzTraP2, band interpolation and Boltzmann transport, 3 runs (8 atoms, 4 bands): from 2 s (105 irreducible k-points) to 3 s (278 irreducible k-points) on 4 vCPUs (AMD EPYC), summing to 8 s.", "Together these used 20 vCPU-minutes."]}}